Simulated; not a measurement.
{"formula": "Fe3Al", "space_group": "Fm-3m", "property": "the elastic constants, and the bulk, shear and Young's moduli", "method": {"name": "small strains, starting from the crystal as relaxed in revPBE+D3", "program": "our DFT code", "run_in": "revPBE+D3", "as_run": ["Our DFT code strained the relaxed crystal, in revPBE+D3."], "in_general": "The cell is strained slightly along each independent direction, its atoms are relaxed, and the elastic constants are read from the stresses, in the ground state's own method and magnetic order. The moduli are Hill's means for a dense polycrystal at 0 K. They say how a perfect crystal gives at first, and nothing of when it yields or breaks. Our DFT code, VASP or ABINIT gives the forces and stresses, and our own scripts fit the constants to them. Outside our DFT code they also relax the atoms, and they correct VASP's stress for its cutoff."}, "notes": ["Our DFT code strained the relaxed crystal, in revPBE+D3."], "caution": "Some of these results are doubtful; see the notes after them.", "values": {"bulk_modulus_in_GPa": 191, "shear_modulus_in_GPa": 88, "Young's_modulus_in_GPa": 228}, "structure": {"cell": {"a": 5.669}, "sites": [["Fe", "4a", 0, 0, 0], ["Fe", "8c", 0.25, 0.25, 0.25], ["Al", "4b", 0.5, 0.5, 0.5]], "relaxed_in": "revPBE+D3", "starting_structure": "a calculated one from the Materials Project"}, "notes_on_the_results": {"notes": ["Elastic constants in GPa (atoms relaxed under strains of about 2%): C₁₁ = 235, C₁₂ = 168, C₄₄ = 163.", "A polycrystal, by Hill's mean: bulk modulus 191 GPa, shear modulus 87.8 GPa, Young's modulus 228 GPa, Poisson's ratio 0.30. The crystal is so anisotropic that the mean is only a rough guide, since Reuss's and Voigt's bounds put the shear modulus between 64.2 and 111 GPa."]}, "run_times": {"this_calculation": ["Our DFT code, revPBE+D3 relaxation in a fixed cell for the elastic constants, 3 runs (4 atoms, 18×18×18 k-mesh, spin-polarised): from 3 s (1 step) to 30 s (3 steps) on 16 vCPUs (AMD EPYC), summing to 55 s."]}}